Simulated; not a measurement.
{"formula": "MnTiO4", "space_group": "I-4m2", "property": "band gap and magnetic moments under pressure", "method": {"name": "r²SCAN+U (U = 1.7 eV on Mn and 1.4 eV on Ti), from cells of slightly less and more volume with the shape and atoms relaxed, at 0 K", "program": "dft", "known_error": "In our tests of r²SCAN on nine mostly stiff crystals without moments, the gap's dE/d ln V was on average 1.0 eV from the measured one and its dE/dP 7 meV per GPa, though a soft crystal's error per GPa can be many times that, and those tests say nothing of a magnet's slopes."}, "notes": ["The remaining notes are on the crystal's structure and ground state.", "In our tests on oxides, the gap in r²SCAN with a U missed measured ones by 0.5 eV on average, and was about as often too wide as too narrow.", "r²SCAN+U can choose the wrong magnetic order, or give one to a crystal that really has none."], "structure": {"cell": {"a": 3.741, "c": 9.356}, "sites": [["Mn", "2a", 0, 0, 0], ["Ti", "2c", 0, 0.5, 0.25], ["O", "4e", 0, 0, 0.2013], ["O", "4f", 0, 0.5, 0.038]], "relaxed_in": "r²SCAN+U (U = 1.7 eV on Mn and 1.4 eV on Ti)", "starting_structure": "a calculated one from the Alexandria database"}, "values": {"gap_slope_with_pressure_meV_per_GPa": 9.9, "gap_slope_with_log_volume_eV": -1.86, "least_direct_gap_slope_with_log_volume_eV": -5.49, "log_moment_slope_with_log_volume": 0.62, "hydrostatic_bulk_modulus_GPa": 188}, "ground_state": {"method": "r²SCAN+U", "program": "dft", "energy_above_hull_meV_per_atom": 58, "band_gap_eV": 0.69, "magnetic_order": "ferromagnetic"}, "notes_on_the_results": {"notes": ["With 2% less and more volume (steps of 0.02 in ln V), and the shape and atoms relaxed, in the same magnetic order, the pressure changes by +3.88 and −3.63 GPa, which is a bulk modulus of 188 GPa. Each 1% of volume changes a by 0.24% and c by 0.52%.", "The r²SCAN+U gap changes by +36 meV when squeezed and by −39 meV when stretched, so dE/d ln V is −1.86 eV and dE/dP is 9.9 meV per GPa.", "The least direct gap changes by +110 meV when squeezed and by −110 meV when stretched, so its dE/d ln V is −5.49 eV and its dE/dP is 29.2 meV per GPa.", "The integral of the spin density's size, which is 0.57 μB per atom, changes by −1.18% when squeezed and by +1.31% when stretched, so d ln m/d ln V is 0.62. The net moment doesn't change.", "The remaining notes are on the crystal's structure and ground state.", "Another structure of this formula, one from Alexandria in space group P2_1/c, lies 39 meV per atom below the crystal."]}, "run_times": {"this_property": ["r²SCAN+U relaxation in a fixed cell, 5 runs (6 atoms, 576 k-points, spin-polarised): from 5 s (2 steps) to 14 s (3 steps) on 16 vCPUs, summing to 48 s.", "r²SCAN+U relaxation in a fixed cell, 2 runs (6 atoms, 576 k-points, spin-polarised, 3 steps): 39 s each on 4 vCPUs (Intel Xeon).", "r²SCAN+U single point with band energies, 3 runs (6 atoms, 576 k-points, spin-polarised): from 19 s (bands at 35 k-points) to 23 s (bands at 34 k-points) on 4 vCPUs (Intel Xeon), summing to 63 s.", "Together these used 22 vCPU-minutes."]}}